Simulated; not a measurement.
{"formula": "CaLa3Fe4O12", "space_group": "Pm", "property": "relaxed structure and formation energy", "method": {"name": "r²SCAN+U (U = 2.5 eV on Fe)", "program": "dft", "known_error": "On oxides and halides with a U in our tests, it missed measured formation enthalpies by 0.03 eV per atom and volumes by 1% on average. Its competing phases and elements may have used one too. Put on one zero, their energies agreed within 0.13 meV per atom in nine of ten, but about one magnetic run in fifty ended in another state."}, "notes": ["A learned potential took the relaxation's first steps, and DFT finished it. No distortion of lower symmetry was looked for, except any that an order of spins or orbitals brings, so the crystal may be unstable against one.", "The hull is built from a list of measured and predicted phases of these elements, in the same method. Most of those were relaxed by a learned potential and then loosely by DFT, which in a few left the potential's cell as it was.", "The energies of the metals with a U, and of O₂, F₂ and Cl₂, each have a shift that is fitted to measured formation enthalpies.", "The states at the Fermi level are averaged over about 0.1 eV.", "A label such as La1 counts that element's sites, in the structure's order.", "The formation energy is relative to fcc Ca, double hcp La, Fe's fitted energy and O₂'s fitted energy.", "Our list of phases has no other structure of this formula, so none was compared.", "The relaxed crystal is itself among the listed phases, one from the Materials Project.", "r²SCAN+U can choose the wrong magnetic order, or give one to a crystal that really has none."], "caution": "Some of these results are doubtful; see the notes after them.", "values": {"formation_energy_eV_per_atom": -2.683, "energy_above_hull_meV_per_atom": 10, "band_gap_eV": 0.0, "states_at_fermi_level_per_eV_per_atom": 0.13, "unenhanced_sommerfeld_coefficient_mJ_per_K2_per_mol_of_atoms": 0.31, "density_g_per_cm3": 6.1, "volume_Å3_per_atom": 11.87, "magnetic_order": "antiferromagnetic", "kind_of_order_is_decided_in_this_method": true, "net_moment_μB_per_formula_unit": 0.0, "dimensions_of_bonding": 3, "is_polar": true, "nearest_neighbours_Å": {"Fe–O": 1.97, "Ca–O": 2.36, "La–O": 2.4}, "neighbours": {"Ca": "10 O at 2.36 to 3.16 Å [2 more O at 3.28 Å]", "La1": "10 O at 2.41 to 3.12 Å [2 more O at 3.26 Å]", "La2 and La3": "9 O at 2.40 to 3.02 Å [1 more O at 3.11 Å]", "Fe1 and Fe2": "6 O at 1.97 to 2.04 Å [FeO₆ octahedron]", "O1": "2 Fe at 1.97 Å (153° apart), 1 Ca at 2.36 Å and 2 La at 2.56 and 3.03 Å", "O2": "2 Fe at 1.97 Å (156° apart), 1 La at 2.41 Å and 2 Ca at 2.46 and 3.13 Å", "O3": "2 Fe at 2.03 Å (158° apart) and 4 La (2 at 2.41 to 2.56 and 2 at 3.02 to 3.11 Å)", "O4": "2 Fe at 2.04 Å (158° apart) and 3 La (1 at 2.40, 1 at 2.59 and 1 at 2.99 Å)", "O5 and O6": "2 Fe at 1.97 to 1.99 Å (157 to 160° apart), 1 Ca at 2.43 to 2.63 Å and 2 La at 2.45 to 2.80 Å", "O7": "2 Fe at 2.00 and 2.01 Å (156° apart) and 3 La (1 at 2.44, 1 at 2.64 and 1 at 2.76 Å)", "O8": "2 Fe at 1.98 and 1.99 Å (155° apart), 2 La at 2.45 and 2.62 Å and 1 Ca at 2.81 Å"}, "shortest_distances_of_other_pairs_Å": {"Ca–Fe": 3.19, "La–Fe": 3.23, "Ca–La": 3.78, "Fe–Fe": 3.83, "La–La": 3.83}, "lowest_mixture_of_other_formulas": [{"formula": "LaFeO3", "space_group": "Pnma", "share_of_atoms": 0.75, "formation_energy_eV_per_atom": -2.848, "structure_is_from": "the Materials Project"}, {"formula": "CaFeO3", "space_group": "Pnma", "share_of_atoms": 0.25, "formation_energy_eV_per_atom": -2.231, "structure_is_from": "the Materials Project"}], "energy_above_that_mixture_meV_per_atom": 10}, "structure": {"cell": {"a": 5.494, "b": 7.836, "c": 5.514, "beta": 89.35}, "sites": [["Ca", "1a", 0.0026, 0, -0.0059], ["La", "1a", 0.487, 0, 0.5024], ["La", "1b", 0.4968, 0.5, 0.5621], ["La", "1b", 0.986, 0.5, 0.0605], ["Fe", "2c", 0.4921, 0.2444, 0.0316], ["Fe", "2c", 0.9921, 0.2453, 0.5317], ["O", "1a", 0.5747, 0, 0.0446], ["O", "1a", 0.9208, 0, 0.5572], ["O", "1b", 0.0609, 0.5, 0.5179], ["O", "1b", 0.4218, 0.5, 0.0262], ["O", "2c", 0.2086, 0.2072, 0.2475], ["O", "2c", 0.2768, 0.216, 0.7473], ["O", "2c", 0.7095, 0.2881, 0.3153], ["O", "2c", 0.7706, 0.2912, 0.8115]], "relaxed_in": "r²SCAN+U (U = 2.5 eV on Fe)", "before_relaxation": {"source": "a calculated one from the Materials Project", "space_group": "Pm", "cell": {"a": 5.559, "b": 7.864, "c": 5.568, "beta": 90.06}, "sites": [["Ca", "1a", 0, 0, 0], ["La", "1a", 0.4854, 0, 0.5014], ["La", "1b", 0.4977, 0.5, 0.563], ["La", "1b", 0.986, 0.5, 0.0619], ["Fe", "2c", 0.4917, 0.2456, 0.0316], ["Fe", "2c", 0.9929, 0.2462, 0.5324], ["O", "1a", 0.5757, 0, 0.0487], ["O", "1a", 0.9153, 0, 0.5539], ["O", "1b", 0.0657, 0.5, 0.5178], ["O", "1b", 0.4172, 0.5, 0.0205], ["O", "2c", 0.2085, 0.208, 0.2473], ["O", "2c", 0.2792, 0.2128, 0.7451], ["O", "2c", 0.7088, 0.2916, 0.316], ["O", "2c", 0.7724, 0.2939, 0.8129]]}}, "notes_on_the_results": {"notes": ["Through its 10 O, Ca shares faces with 2 La and 4 Fe, edges with 4 La and 4 Fe, and corners with 4 Ca and 4 La. Through its 10 O, La1 shares faces with 2 Ca and 4 Fe, edges with 2 Ca, 2 La and 4 Fe, and corners with 8 La. Through its 9 O, La2 shares faces with 2 Fe, edges with 6 La and 6 Fe, and corners with 4 Ca and 2 La. Through its 9 O, La3 shares faces with 2 Fe, edges with 2 Ca, 4 La and 6 Fe, and corners with 6 La. Through its 6 O, each Fe shares faces with 1 Ca and 2 La, edges with 1 Ca and 4 La, and corners with 6 Fe (Fe–O–Fe 153 to 160°).", "Occupations of the d shells' natural orbitals, out of 1 for each spin, with U = 2.5 eV on Fe: Fe1, majority 1.00 × 3, 0.98, 0.93 and minority 0.30, 0.27, 0.11 × 2, 0.10; Fe2, majority 1.00 × 3, 0.98, 0.93 and minority 0.30, 0.27, 0.12, 0.11, 0.10.", "The electrons with a U may settle in several states, and this is the lowest that a search found in this cell.", "Its Fermi level lies about 0.4 eV below a gap of about 1.6 eV, with 2 holes between them for every 40 atoms. A functional without exact exchange, or a high symmetry, can spread out a carrier that the real crystal traps.", "The crystal comes out as a metal with its U, which suits insulators: a U favours moments, and an order of charges or orbitals that would open a gap can be missed."]}, "run_times": {"relaxation_and_ground_state": ["The learned potential PET-OMat, first guess at the structure, which DFT may not use (20 atoms): 7 s on 4 vCPUs (Intel Xeon).", "r²SCAN+U single point, 4 runs (20 atoms): from 33 s to 41 s (both of those: 36 k-points, spin-polarised) on 4 vCPUs (AMD EPYC), summing to 2.6 min.", "r²SCAN+U single point, 47 runs (spin-polarised): from 12 s (40 atoms, 16 k-points, light settings) to 2.6 min (20 atoms, 378 k-points) on 16 vCPUs, summing to 37 min.", "r²SCAN+U search for the lowest filling of the orbitals, 2 runs (spin-polarised, light settings): 35 s (40 atoms, 8 k-points) and 56 s (20 atoms, 12 k-points) on 4 vCPUs (AMD EPYC).", "r²SCAN+U relaxation, 7 runs (spin-polarised): from 68 s (20 atoms, 150 k-points, 5 steps) to 1.9 min (20 atoms, 150 k-points, 6 steps) on 16 vCPUs (AMD EPYC), summing to 11 min.", "r²SCAN+U single point with band energies (40 atoms, 200 k-points, bands at 134 k-points, spin-polarised): 4.2 min on 16 vCPUs (AMD EPYC).", "Together these used 14 vCPU-hours."]}}